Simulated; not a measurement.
{"formula": "CdCr2O4", "space_group": "Fd-3m", "property": "relaxed structure and ground state", "method": {"name": "r²SCAN+rVV10", "program": "dft", "in_general": "The crystal is relaxed with density functional theory in a plane-wave PAW code, using r²SCAN+rVV10, with spin. That is r²SCAN, a meta-GGA functional, with the nonlocal rVV10 term for dispersion forces. DFT starts from a learned potential's guess (PET-MAD or PET-OMat) where that lies near the starting structure, and from the starting structure too where the guess goes far. A few collinear magnetic orders are tried wherever a moment survives, and the relaxation keeps the starting symmetry unless such an order lowers it. All this is at 0 K, for perfectly ordered crystals, without zero-point energy, spin–orbit coupling or a Hubbard U."}, "values": {"volume_Å3_per_atom": 11.29, "density_g_per_cm3": 5.89, "formation_energy_eV_per_atom": -2.173, "cohesive_energy_eV_per_atom": 5.06, "band_gap_eV": 2.25, "least_direct_gap_eV": 2.44, "magnetic_order": "antiferromagnetic", "net_spin_moment_μB_per_formula_unit": 0.0, "largest_atomic_spin_moment_μB": 2.42}, "structure": {"origin_choice": 2, "cell": {"a": 8.582}, "sites": [["Cd", "8a", 0.125, 0.125, 0.125], ["Cr", "16d", 0.5, 0.5, 0.5], ["O", "32e", 0.2684, 0.2684, 0.2684]], "relaxed_in": "r²SCAN+rVV10", "starting_structure": "a measured one from the Crystallography Open Database", "before_relaxation": {"space_group": "Fd-3m", "origin_choice": 2, "cell": {"a": 8.596}, "sites": [["Cd", "8a", 0.125, 0.125, 0.125], ["Cr", "16d", 0.5, 0.5, 0.5], ["O", "32e", 0.2646, 0.2646, 0.2646]]}}, "measured": ["Measured at an unlisted temperature: a = 8.596 Å (Raccah et al., Journal of Applied Physics, 1966; COD 9012052). The relaxed volume is 0.5% smaller. In the measured cell, the relaxed fractional coordinates put every atom within 0.06 Å of its measured place."], "notes_on_the_results": {"notes": ["Relaxed CdCr₂O₄: space group Fd-3m, 14 atoms in the primitive cell, 11.29 Å³ per atom, 5.89 g/cm³", "Neighbours: Cd has 4 O at 2.13 Å [CdO₄ tetrahedron]. Cr has 6 O at 2.00 Å [CrO₆ octahedron, angles 81 to 99°]. O has 3 Cr at 2.00 Å and 1 Cd at 2.13 Å. The shortest Cr–Cr distance is 3.03 Å, Cd–Cr 3.56 Å and Cd–Cd 3.72 Å.", "Formation energy: −2.173 eV per atom, from hcp Cd (space group P6_3/mmc), antiferromagnetic bcc Cr (space group Im-3m) and O₂ molecules.", "Magnetism: antiferromagnetic, with no net moment. Spins are opposed in 2/3 of the Cr–Cr pairs at 3.03 Å. The spins form (210) layers 1.0 Å apart, two up and two down. The moments within atomic spheres, whose radii are about 0.4 of each atom's shortest bond and so grow with it, are Cr ±2.42 μB.", "This is the lowest state found from six collinear starts. On the structure relaxed from parallel spins, rougher runs with fewer k-points give the states these energies in meV per Cr, by the share of Cr–Cr pairs that are opposed: this order (2/3 at 3.04 Å and 1/3 at 5.26 Å), −2.0; 1/3 at 3.04 Å and 2/3 at 5.26 Å, −1.3; parallel, 0; half at 3.04 Å and half at 5.26 Å, +0.4. With each relaxed and with the full k-points, this state lies 3.5 meV per Cr below parallel spins. The list leaves out further states, from +0.6 up.", "This order strains the crystal by up to 0.5% and shifts atoms by up to 0.01 Å, which is averaged out in the structure above.", "Band gap (r²SCAN+rVV10): 2.25 eV, indirect. The least direct gap is 2.44 eV. That is in the zone of the magnetic cell, which is twice as large as the crystal's primitive cell and folds its bands."]}, "run_times": {"this_calculation": ["r²SCAN+rVV10 single point, 8 runs: from 7 s (14 atoms, 4×4×4 k-mesh, spin-polarised, light settings) to 49 s (28 atoms, 32 k-points, spin-polarised, light settings) on 4 vCPUs, summing to 4.0 min.", "r²SCAN+rVV10 single point (28 atoms, 108 k-points, spin-polarised): 15 s on 16 vCPUs (AMD EPYC).", "r²SCAN+rVV10 relaxation (14 atoms, 4×4×4 k-mesh, spin-polarised, 5 steps): 87 s on 4 vCPUs (Intel Xeon).", "r²SCAN+rVV10 relaxation, 2 runs (spin-polarised): 21 s (14 atoms, 4×4×4 k-mesh, 4 steps) and 39 s (28 atoms, 36 k-points, 6 steps) on 16 vCPUs (AMD EPYC).", "r²SCAN+rVV10 single point with band energies, 3 runs (28 atoms, 108 k-points, spin-polarised): from 24 s (bands at 12 k-points) to 54 s (bands at 64 k-points) on 16 vCPUs (AMD EPYC), summing to 1.8 min.", "Together these used 70 vCPU-minutes."]}}